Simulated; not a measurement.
{"formula": "CaBi(AsO4)2", "space_group": "I-4", "property": "plasma frequency and Fermi velocity", "method": {"name": "r²SCAN", "program": "The DFT code and BoltzTraP2 26.3.1", "known_error": "In our tests on 28 metals, its plasma frequencies missed the measured ones by 13% in the median and were mostly too high, most of all in the magnets Fe and FeSn, at 1.7 and 2.6 times the measured."}, "notes": ["BoltzTraP2 interpolated the bands from 534 irreducible k-points. The sums over the Fermi surface are at 300 K, without spin–orbit coupling. The plasma frequency is Drude's, unscreened. All electrons are taken to have one mean free path λ, which isn't calculated. Correlations that make electrons heavier are left out."], "caution": "The crystal's structure or ground state is in some doubt; see the notes after the results.", "values": {"plasma_frequency_eV": 1.6, "rms_fermi_velocity_1e5_m_per_s": 1.51, "resistivity_times_mean_free_path_1e-16_ohm_m2": 31.6, "lowest_plasma_frequency_eV": 0.97, "highest_plasma_frequency_eV": 1.84, "resistivity_times_mean_free_path_along_best_axis_1e-16_ohm_m2": 24.7, "resistivity_times_mean_free_path_along_worst_axis_1e-16_ohm_m2": 72.0}, "structure": {"cell": {"a": 5.021, "c": 11.433}, "sites": [["Ca", "2a", 0, 0, 0], ["Bi", "2c", 0, 0.5, 0.25], ["As", "2b", 0, 0, 0.5], ["As", "2d", 0, 0.5, 0.75], ["O", "8g", 0.1448, 0.247, 0.4205], ["O", "8g", 0.147, 0.7496, 0.8273]], "relaxed_in": "r²SCAN", "starting_structure": "a calculated one from the Alexandria database"}, "ground_state": {"method": "r²SCAN", "program": "dft", "energy_above_hull_meV_per_atom": 73, "magnetic_order": "none"}, "notes_on_the_results": {"notes": ["The plasma frequency is 1.84 eV in the ab plane and 0.97 along c, with a root mean square of 1.60. On their own k-mesh, these sums have 0.52 states per eV and atom at the Fermi level.", "The resistivity times λ is 24.7 × 10⁻¹⁶ Ω m² in the ab plane and 72.0 along c, with a harmonic mean of 31.6.", "The remaining notes are on the crystal's structure and ground state.", "The ground state's Fermi level lies about 0.3 eV below a gap of about 4.3 eV, with 1 hole between them for every 12 atoms.", "By the formula's charges, its Bi has a partly filled s shell, so in the real crystal those ions may split into two valences and open a gap. In our tests BaBiO₃, SrBiO₃ and BiO₂ were metals with one Bi site, but had gaps in lower forms with two."]}, "run_times": {"this_property": ["r²SCAN single point with band energies, 5 runs (12 atoms, 432 k-points): from 12 s (bands at 231 k-points) to 33 s (bands at 320 k-points) on 16 vCPUs, summing to 1.8 min.", "BoltzTraP2, band interpolation and Boltzmann transport, 3 runs (12 atoms, 3 bands): from 3 s (84 irreducible k-points) to 4 s (534 irreducible k-points) on 4 vCPUs (AMD EPYC), summing to 10 s.", "Together these used 29 vCPU-minutes."]}}